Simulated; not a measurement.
{"formula": "SrNi2RhGa4", "space_group": "R-3m", "property": "orbital make-up of the electronic states", "method": {"name": "r²SCAN, with Löwdin's projections of the states", "program": "our DFT code", "known_error": "In our tests on 61 crystals, our DFT code and VASP agreed within 0.05 eV on a centre and 1 point on a share nine times in ten, but another choice of orbitals often changes a share by 10 to 60% of itself, and typically moves a centre by 0.1 eV, or by 0.3 for an early metal's d and 0.7 for a metal's p."}, "notes": ["Our DFT code projects the states on free atoms' orbitals, made orthogonal by Löwdin's method, and our own script averages over energy, so counts and shares are approximate.", "A shell's centre is the mean energy of the middle 80% of its filled states, over all its element's atoms, and its marks are the means around their 10% and 90% points. Its count includes its share of the bonds, so a formally empty shell has one too.", "Energies are from the Fermi level, and states are counted down to −12 eV, or −17 for Ga 4s and Ga 4p. A shell may have gaps between its marks, so its centre is a mean and needn't be a level. Weight in a distant band can pull a mark far out, and the centre too.", "Densities of states are of both spins, and are converged to about 5%, except beside narrow peaks and in dips. Those at the Fermi level are averaged over about 0.1 eV, so beside a steep edge they take in its tail.", "The rest of the states lies in shells that aren't named, such as most elements' outer s, or in no orbital, as between the atoms. Most metals' empty p shells aren't projected on, so their neighbours' counts and shares take in part of that weight.", "The empty d shell of Sr is projected on for the shares, and not for the counts.", "The d shell of Sr is wide enough to take in part of the neighbours' states, so its weight at the Fermi level can be too high."], "values": {"filled_shells": {"Ni 3d": {"electrons_per_atom": 8.9, "centre_eV": -1.92, "lower_mark_eV": -3.3, "upper_mark_eV": -1.0}, "Rh 4d": {"electrons_per_atom": 8.4, "centre_eV": -3.04, "lower_mark_eV": -5.7, "upper_mark_eV": -1.1}, "Ga 4s": {"electrons_per_atom": 1.2, "centre_eV": -6.65, "lower_mark_eV": -9.6, "upper_mark_eV": -2.1}, "Ga 4p": {"electrons_per_atom": 2.3, "centre_eV": -3.37, "lower_mark_eV": -7.9, "upper_mark_eV": -0.7}}, "states_at_the_fermi_level_per_eV_per_atom": 0.42, "mean_states_per_eV_per_atom_in_ranges_from_the_fermi_level": {"−1.5 to 0 eV": 0.74, "−0.3 to 0 eV": 0.52, "0 to 0.3 eV": 0.34, "0 to 1.5 eV": 0.36}, "shares_at_the_fermi_level_percent": {"Ni 3d": 33, "Ga 4p": 31, "Rh 4d": 15, "Sr 4d": 8, "Ga 4s": 7, "the rest": 6}, "states_at_the_fermi_level_per_eV_per_atom_of_its_element": {"Sr 4d": 0.27, "Ni 3d": 0.56, "Rh 4d": 0.51, "Ga 4s": 0.062, "Ga 4p": 0.26}}, "structure": {"cell": {"a": 4.086, "c": 28.432}, "sites": [["Sr", "3a", 0, 0, 0], ["Ni", "6c", 0, 0, 0.2236], ["Rh", "3b", 0, 0, 0.5], ["Ga", "6c", 0, 0, 0.1315], ["Ga", "6c", 0, 0, 0.4095]], "relaxed_in": "r²SCAN", "starting_structure": "a calculated one from the Alexandria database"}, "ground_state": {"method": "r²SCAN", "program": "our DFT code", "energy_above_hull_meV_per_atom": 77, "magnetic_order": "none"}, "notes_on_the_results": {"notes": ["Within 1.5 eV of the Fermi level the density of states, per eV and atom and averaged over about 0.1 eV, is highest (2.22) at the lower end of that range. Within 1.5 eV of the Fermi level it is lowest (0.30) at +0.30 eV."]}, "run_times": {"this_property": ["Our DFT code, r²SCAN single point with density of states, 2 runs (8 atoms, 10×10×10 k-mesh, 19×19×19 k-mesh for the density of states): 37 to 40 s each on 16 vCPUs (AMD EPYC).", "Of these, the runs added for the analysis of the shells (methods run: r²SCAN) used 9.9 vCPU-minutes.", "Of these, the runs added for the analysis of the Fermi level (methods run: r²SCAN) used 11 vCPU-minutes.", "A calculation may also rest on runs that weren't added for it."]}}